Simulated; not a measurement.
{"material": "amorphous Si₈₁Al₁₃B₆ oxide", "nominal_atomic_percent": {"Al": 4.48, "B": 2.07, "O": 65.58, "Si": 27.88}, "how_its_cells_were_made": "The learned potential PET-MAD-S 1.6 cooled 6 melts of about 99 atoms (starting temperature 4300 to 4500 K) at 120 K/ps, with its pressure corrected to DFT's, to 45% of their starting temperature, and then to 300 K in a few ps. VASP, in r²SCAN+rVV10 without spin, then relaxed each glass's atoms and volume at 0 K. Springs kept the hot anions from pairing. So fast a quench leaves more disorder than a real glass has, and the composition may really crystallise or unmix.", "cell": "Number 1 of 6. One cell's values scatter about the glass's.", "atoms_in_the_cell": {"Al": 4, "B": 2, "O": 65, "Si": 28}, "structure": {"method": "A learned potential's quench, last relaxed in r²SCAN+rVV10 by our DFT code.", "cubic_cell_side_angstrom": 11.455, "positions_angstrom": {"Al": [[8.54, 4.47, 7.26], [7.8, 4.79, 4.3], [5.89, 0.45, 7.4], [0.89, 0.41, 6.19]], "B": [[7.51, 5.38, 11.23], [0.52, 4.46, 10.1]], "O": [[3.06, 8.61, 0.88], [5.72, 1.5, 6.1], [9.8, 0.7, 8.65], [10.49, 2.6, 1.71], [3.9, 10.1, 5.57], [6.24, 10.16, 6.63], [4.31, 2.6, 4.15], [2.14, 1.86, 5.81], [4.18, 9.06, 8.02], [4.77, 0.04, 8.62], [1.41, 3.48, 9.75], [0.26, 4.12, 5.63], [4.25, 6.97, 10.74], [6.61, 6.0, 4.58], [0.49, 4.71, 2.3], [2.75, 9.2, 3.39], [10.33, 7.69, 9.24], [1.53, 2.7, 0.79], [4.74, 3.95, 6.26], [7.25, 10.17, 2.22], [10.51, 0.04, 0.94], [5.19, 2.98, 8.66], [1.33, 10.51, 5.24], [7.94, 7.65, 2.38], [8.42, 6.23, 0.31], [5.99, 2.06, 10.97], [10.14, 8.97, 0.22], [5.17, 7.74, 6.02], [7.68, 8.18, 5.61], [3.06, 0.35, 3.76], [2.51, 10.39, 9.57], [11.18, 1.5, 5.43], [8.86, 0.81, 2.82], [9.35, 5.31, 8.53], [3.42, 1.95, 10.49], [11.06, 6.38, 6.93], [9.18, 5.02, 5.61], [8.61, 5.12, 2.81], [8.05, 10.65, 4.67], [6.59, 5.85, 10.34], [0.96, 0.17, 7.84], [1.59, 2.69, 3.69], [6.87, 3.35, 4.6], [1.47, 7.15, 2.43], [0.77, 9.61, 1.7], [5.71, 8.28, 1.07], [11.22, 6.29, 4.3], [11.42, 10.03, 9.67], [4.51, 4.31, 10.83], [8.42, 1.57, 0.41], [4.67, 5.54, 8.52], [8.81, 9.83, 9.62], [8.18, 2.71, 9.6], [8.93, 2.77, 7.13], [6.88, 4.69, 7.43], [7.52, 0.54, 8.18], [0.4, 5.55, 9.3], [4.75, 9.58, 10.52], [5.89, 8.45, 3.68], [7.51, 4.08, 0.22], [8.89, 10.07, 7.04], [1.01, 0.91, 10.37], [9.79, 9.81, 2.77], [11.23, 4.35, 11.26], [10.39, 6.83, 1.89]], "Si": [[4.05, 10.19, 9.2], [10.68, 9.94, 1.41], [10.8, 5.48, 5.61], [8.83, 6.4, 1.87], [4.78, 9.2, 6.55], [4.43, 8.37, 0.08], [2.9, 1.87, 4.27], [0.74, 2.69, 5.1], [8.82, 10.88, 8.42], [1.85, 2.24, 10.72], [4.75, 2.82, 10.23], [6.34, 7.49, 4.92], [5.36, 4.33, 7.69], [8.68, 1.85, 8.36], [5.49, 2.87, 5.26], [7.51, 2.6, 11.07], [10.62, 6.25, 8.52], [10.21, 9.06, 10.07], [2.0, 8.63, 2.09], [7.75, 9.74, 5.94], [8.48, 10.72, 3.12], [0.17, 6.23, 2.73], [9.61, 1.28, 1.46], [0.22, 3.58, 1.19], [6.68, 8.64, 2.28], [4.99, 5.7, 10.11], [1.1, 11.12, 9.33], [2.72, 10.37, 4.48]]}}, "density": {"method": "The volume that VASP's r²SCAN+rVV10 gave after the learned potential's quench.", "known_error": "It was 4% from the measured density (root mean square) in 45 oxide glasses and dense films.", "g_per_cm3": 2.16}, "thermal_conductivity": {"method": "Calculated by the harmonic theory of Allen and Feldman, in r²SCAN+rVV10 without spin, by our plane-wave PAW DFT code. That relaxed the cell's atoms again at its volume, to 0.003 eV/Å, and found its force constants by perturbation theory, at 500 eV and Γ. They were interpolated to 4×4×4 wavevectors, with the long-ranged forces of the Born charges. A mode's diffusivity sums its couplings to the others by the heat flux, and we gave that sum's delta function a Gaussian's standard deviation of 1.5 meV, which is four spacings of the lower half of the modes. The modes have Bose–Einstein statistics, and the structure is frozen at every temperature. Anharmonicity, the long free paths of sound waves, any electrons' heat and a film's interfaces are left out.", "known_error": "It usually reads low, and it failed its check on films. For about 55 bulk oxide glasses at room temperature, it gave a median 0.8 of the measured value, and 0.65 to 1.1 for eight in ten. About a quarter of those were measured as diffusivities, which we multiplied by our own heat capacities. For 19 oxide and nitride films the median was 0.8 too, but that range was 0.5 to 1.6, and it predicted the changes between one laboratory's films no better than assuming none. In–Zn and In–Ga–Zn oxides read 0.45 to 0.75, and no oxide of Hf or Zr could be checked. Other temperatures are nearly unchecked, and the cold values can be much lower still, as Si₃N₄'s was at 100 K.", "at_300_k_w_per_m_k": 0.833, "along_x_y_and_z_at_300_k_w_per_m_k": [0.78, 0.91, 0.807], "by_temperature_w_per_m_k": {"100 K": 0.416, "150 K": 0.576, "200 K": 0.688, "250 K": 0.77, "300 K": 0.833, "400 K": 0.918, "500 K": 0.972, "600 K": 1.01}}, "dielectric_response": {"method": "Perturbation theory in r²SCAN+rVV10 by our DFT code, on a shifted 2×2×2 mesh, with the ions' part from the harmonic modes at Γ. One soft mode can dominate that part in a cell.", "known_error": "These weren't themselves checked against measurements. In 356 oxide cells both constants were a median 2% above those of a method in VASP, whose static constant erred by about 25% against measured oxides. That one was 1.6 to 1.8 times too high for five of nine films with much La or Zr, and only 0.4 to 0.6 of the four highest measured constants, those of Nb₂O₅, SrTa₂O₆, LaLuO₃ and a bismuth borate.", "electronic_dielectric_constant": 2.12, "static_dielectric_constant": 3.78, "mean_born_charges_e": {"Al": 2.58, "B": 2.14, "O": -1.58, "Si": 3.14}}, "run_times": ["r²SCAN+rVV10 relaxation, perturbation theory with a field and Allen–Feldman sums in our DFT code (99 atoms): 407 s on 16 vCPUs (AMD EPYC)."]}